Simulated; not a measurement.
{"formula": "Ni2Ge", "space_group": "P6_3/mmc", "property": "electron–phonon coupling and superconductivity", "method": {"name": "An attempt at harmonic phonons and their coupling to the electrons by linear response in r²SCAN, without spin–orbit coupling", "program": "dft", "known_error": "In our tests, several metals that have been made had an imaginary phonon in PBEsol, and of the 48 that didn't, three had one in r²SCAN."}, "notes": ["The remaining notes are on the crystal's structure and ground state.", "A real form can lie above another if it is made at high pressure or temperature. DFT can also misrank two forms, as r²SCAN puts rutile above anatase, and hcp Co above bcc."], "caution": "The crystal's structure or ground state is in some doubt; see the notes after the results.", "values": {"electron_phonon_coupling_lambda": null, "superconducting_temperature_K": null}, "structure": {"cell": {"a": 3.979, "c": 5.034}, "sites": [["Ni", "2a", 0, 0, 0], ["Ni", "2c", "1/3", "2/3", 0.25], ["Ge", "2d", "1/3", "2/3", 0.75]], "relaxed_in": "r²SCAN", "starting_structure": "a calculated one from the Materials Project"}, "ground_state": {"method": "r²SCAN", "program": "dft", "energy_above_hull_meV_per_atom": 33, "magnetic_order": "none"}, "notes_on_the_results": {"notes": ["No value is given. In r²SCAN it has an imaginary harmonic phonon, of 2.6i meV at q = (0.33, 0.33, 0) in the reciprocal axes of the cell that is given. The crystal may distort, or be held by its atoms' own motion, or the functional may be wrong. A mode this small can also come from too few k-points. Over the two modes of that frequency, Ni has 87% of the atoms' mean square displacement and Ge 13%. That displacement is 67% along c and 33% in the plane of a and b. Of the mean square motion between Ni and its nearest neighbours (Ni and Ge), 17% is along the bonds and the rest across them. The run stops at the first phonon past about 2.5i meV, so any that it hadn't reached may be more strongly imaginary.", "The remaining notes are on the crystal's structure and ground state.", "Another structure of this formula, one from the Materials Project in space group Pnma, lies 30 meV per atom below the crystal."]}, "run_times": {"this_property": ["r²SCAN single point, 2 runs (6 atoms): 4 s (180 k-points) and 20 s (1,470 k-points) on 4 vCPUs.", "r²SCAN relaxation (6 atoms, 800 k-points, 2 steps): 3 s on one H100 GPU.", "r²SCAN DFPT electron–phonon coupling with its ground state, Boltzmann resistivity and Eliashberg equations, stopped early after an imaginary phonon (6 atoms, 9×9×9 k-mesh, 3×3×3 q-mesh): 18 min on 60 vCPUs (AMD EPYC).", "Together these used 18 vCPU-hours and 3 s of an H100."]}}